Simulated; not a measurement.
{"formula": "Ba2Tb2Cu2Ti2O11", "space_group": "P4/mmm", "property": "relaxed structure and formation energy", "method": {"name": "r²SCAN+U (U = 3 eV on Cu and 1.4 eV on Ti)", "program": "our DFT code", "known_error": "On oxides, oxysalts and halides of mono- and divalent Cu in our tests, each left out of the fit of its elements' energies, it missed measured formation enthalpies by 0.02 eV per atom on average. Its competing phases and elements may have used one too. Put on one zero, their energies agreed within 0.13 meV per atom in nine of ten, but about one magnetic run in fifty ended in another state."}, "notes": ["A learned potential took the relaxation's first steps, and DFT finished it. No distortion of lower symmetry was looked for, except any that an order of spins or orbitals brings, so the crystal may be unstable against one.", "The hull is built from a list of measured and predicted phases of these elements, in the same method. Most of those were relaxed by a learned potential and then loosely by DFT, which in a few left the potential's cell as it was.", "The energies of the metals with a U, and of O₂, F₂ and Cl₂, each have a shift that is fitted to measured formation enthalpies.", "A label such as Tb1 counts that element's sites, in the structure's order.", "Our list of phases has no other structure of this formula, so none was compared.", "Tb is calculated as trivalent, with its 4f electrons held in the core, so their moment and levels are left out. Its PAW file is pslibrary's, regenerated with an added f projector that was set by agreement with VASP.", "Holding 4f in the core leaves false steps in formation energy from one lanthanide to the next. In our tests against measurement, and relative to La₂O₃, the sesquioxides in plain r²SCAN are bound too weakly by 0.4 eV for each Pr, 0.25 for Nd and 0.1 for Sm, and too strongly by up to 0.1 for Tb to Er and 0.2 for Tm. Gd's and Lu's, with 4f in the valence, are 0.15 and 0.2 too weak on that scale. The steps are smaller in alloys. The energy above the hull mostly cancels these steps. A frozen 4f shell overstates the lanthanides' contraction. In our r²SCAN tests against measured cells, insulators' volumes were typically 2% too large with Pr or Nd and 1 to 2% too small with Dy to Tm, against 0.5% too large with Y, La or Lu. Tb's filled 4f level can really lie above the anions' bands, and narrow the gap greatly. Tb₂O₃'s measured optical gap is 3.8 eV (quoted by Gillen et al., arXiv:1208.0503), while in our test HSE06 gave 5.1 with Tb's 4f shell frozen.", "Its gap is called direct or indirect in the zone of the magnetic cell, which is twice as large as the crystal's primitive cell and folds its bands.", "In our tests on ten oxides and oxychlorides of divalent Cu, the gap in r²SCAN with a U missed measured ones by 0.4 eV on average, and was from 1.0 too narrow to 0.4 too wide.", "r²SCAN+U can choose the wrong magnetic order, or give one to a crystal that really has none."], "caution": "Some of these results are doubtful; see the notes after them.", "structure": {"cell": {"a": 3.88, "c": 15.687}, "sites": [["Ba", "2g", 0, 0, 0.2689], ["Tb", "1a", 0, 0, 0], ["Tb", "1b", 0, 0, 0.5], ["Cu", "2h", 0.5, 0.5, 0.3965], ["Ti", "2h", 0.5, 0.5, 0.1249], ["O", "1c", 0.5, 0.5, 0], ["O", "2h", 0.5, 0.5, 0.2435], ["O", "4i", 0, 0.5, 0.1101], ["O", "4i", 0, 0.5, 0.4085]], "relaxed_in": "r²SCAN+U (U = 3 eV on Cu and 1.4 eV on Ti)", "before_relaxation": {"source": "a calculated one from the Materials Project", "space_group": "P4/mmm", "cell": {"a": 3.907, "c": 15.956}, "sites": [["Ba", "2g", 0, 0, 0.2674], ["Tb", "1a", 0, 0, 0], ["Tb", "1b", 0, 0, 0.5], ["Cu", "2h", 0.5, 0.5, 0.3978], ["Ti", "2h", 0.5, 0.5, 0.1234], ["O", "1c", 0.5, 0.5, 0], ["O", "2h", 0.5, 0.5, 0.241], ["O", "4i", 0, 0.5, 0.1089], ["O", "4i", 0, 0.5, 0.4088]]}}, "values": {"formation_energy_eV_per_atom": -2.971, "energy_above_hull_meV_per_atom": 37, "band_gap_eV": 1.23, "gap_is_direct": false, "least_direct_gap_eV": 1.77, "density_g_per_cm3": 6.97, "volume_Å3_per_atom": 12.43, "magnetic_order_without_4f_moments": "antiferromagnetic", "kind_of_order_is_decided_in_this_method": true, "net_moment_without_4f_moments_μB_per_formula_unit": 0.0, "dimensions_of_bonding": 3, "is_polar": false, "nearest_neighbours_Å": {"Ti–O": 1.86, "Cu–O": 1.95, "Tb–O": 2.41, "Ba–O": 2.77}, "neighbours": {"Ba": "12 O (4 at 2.77, 4 at 2.93 and 4 at 3.16 Å) [distorted BaO₁₂ cuboctahedron]", "Tb1": "12 O (8 at 2.60 and 4 at 2.74 Å) [TbO₁₂ cuboctahedron]", "Tb2": "8 O at 2.41 Å [TbO₈ cube]", "Cu": "5 O (4 at 1.95 and 1 at 2.40 Å) [CuO₅ square pyramid]", "Ti": "6 O (1 at 1.86, 4 at 1.95 and 1 at 1.96 Å) [TiO₆ octahedron, angles 83 to 97°]", "O1": "2 Ti at 1.96 Å (180° apart) and 4 Tb at 2.74 Å", "O2": "1 Ti at 1.86 Å, 1 Cu at 2.40 Å (Ti–O–Cu 180°) and 4 Ba at 2.77 Å", "O3": "2 Ti at 1.95 Å (166° apart), 2 Tb at 2.60 Å and 2 Ba at 3.16 Å", "O4": "2 Cu at 1.95 Å (169° apart), 2 Tb at 2.41 Å and 2 Ba at 2.93 Å"}, "shortest_distances_of_other_pairs_Å": {"Tb–Cu": 3.19, "Cu–Cu": 3.25, "Tb–Ti": 3.37, "Ba–Cu": 3.4, "Ba–Ti": 3.55, "Ba–Tb": 3.63, "Ba–Ba": 3.88, "Tb–Tb": 3.88, "Ti–Ti": 3.88}, "lowest_mixture_of_other_formulas": [{"formula": "BaTiO3", "space_group": "R3m", "share_of_atoms": 0.526, "formation_energy_eV_per_atom": -3.412, "structure_is_from": "the Materials Project"}, {"formula": "Tb2O3", "space_group": "Ia-3", "share_of_atoms": 0.263, "formation_energy_eV_per_atom": -3.96, "structure_is_from": "the Materials Project"}, {"formula": "CuO", "space_group": "C2/c", "share_of_atoms": 0.21, "formation_energy_eV_per_atom": -0.813, "structure_is_from": "the Materials Project"}], "energy_above_that_mixture_meV_per_atom": 37}, "notes_on_the_results": {"notes": ["The formation energy is relative to bcc Ba, hcp Tb (taken without spin, though weak 5d moments would lower it by about 20 meV per atom), Cu's fitted energy, Ti's fitted energy and O₂'s fitted energy.", "The relaxed crystal is itself among the listed phases, one from the Materials Project, and the Materials Project or the COD lists a sample in its space group.", "Occupations of the d shells' natural orbitals, out of 1 for each spin, with U = 3 eV on Cu and 1.4 eV on Ti: Cu, majority 1.00 × 3, 0.98, 0.97 and minority 1.00 × 3, 0.97, 0.43; Ti, 0.31, 0.28, 0.19 × 2, 0.15 in both spins.", "The electrons with a U may settle in several states, and this is the lowest that a search found in this cell."]}, "run_times": {"relaxation_and_ground_state": ["The learned potential PET-OMat, first guess at the structure, which DFT may not use (19 atoms): 7 s on 4 vCPUs (Intel Xeon).", "Our DFT code, r²SCAN+U single point, 9 runs: from 21 s (19 atoms, 144 k-points, light settings) to 58 s (19 atoms, 144 k-points, spin-polarised, light settings) on 4 vCPUs (AMD EPYC), summing to 5.7 min.", "Our DFT code, r²SCAN+U single point, 9 runs (spin-polarised): from 18 s (38 atoms, 72 k-points, light settings) to 36 s (38 atoms, 100 k-points) on 16 vCPUs (AMD EPYC), summing to 3.9 min.", "Our DFT code, r²SCAN+U search for the lowest filling of the orbitals, 2 runs (spin-polarised, light settings): 18 s (38 atoms, 9 k-points) and 1.8 min (19 atoms, 16 k-points) on 4 vCPUs (AMD EPYC).", "Our DFT code, r²SCAN+U relaxation, 2 runs (spin-polarised): 63 s (38 atoms, 100 k-points, 7 steps) and 67 s (19 atoms, 196 k-points, 9 steps) on 16 vCPUs (AMD EPYC).", "Our DFT code, r²SCAN+U single point with band energies, 2 runs (38 atoms, 100 k-points, spin-polarised): 34 s (bands at 7 k-points) and 50 s (bands at 26 k-points) on 16 vCPUs (AMD EPYC).", "Together these used 2.5 vCPU-hours."]}}